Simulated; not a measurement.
{"formula": "CoAuSe2", "space_group": "P6_3/mmc", "property": "orbital make-up of the electronic states", "method": {"name": "r²SCAN, with Löwdin's projections of the states", "program": "our DFT code", "known_error": "In our tests on 61 crystals, our DFT code and VASP agreed within 0.05 eV on a centre and 1 point on a share nine times in ten, but another choice of orbitals often changes a share by 10 to 60% of itself, and typically moves a centre by 0.1 eV, or by 0.3 for an early metal's d and 0.7 for a metal's p."}, "notes": ["Our DFT code projects the states on free atoms' orbitals, made orthogonal by Löwdin's method, and our own script averages over energy, so counts and shares are approximate.", "A shell's centre is the mean energy of the middle 80% of its filled states, over all its element's atoms, and its marks are the means around their 10% and 90% points. Its count includes its share of the bonds, so a formally empty shell has one too.", "Energies are from the Fermi level, and states are counted down to −12 eV, or −17 for Se 4p. A shell may have gaps between its marks, so its centre is a mean and needn't be a level. Weight in a distant band can pull a mark far out, and the centre too.", "Densities of states are of both spins, and are converged to about 5%, except beside narrow peaks and in dips. Those at the Fermi level are averaged over about 0.1 eV, so beside a steep edge they take in its tail.", "The rest of the states lies in shells that aren't named, such as most elements' outer s, or in no orbital, as between the atoms. Most metals' empty p shells aren't projected on, so their neighbours' counts and shares take in part of that weight.", "These states are calculated without spin–orbit coupling, which would split Au 5d and Se 4p."], "caution": "The crystal's structure or ground state is in some doubt; see the notes after the results.", "values": {"filled_shells": {"Co 3d": {"electrons_per_atom": 7.7, "centre_eV": -2.13, "lower_mark_eV": -4.3, "upper_mark_eV": -1.1}, "Au 5d": {"electrons_per_atom": 9.6, "centre_eV": -3.74, "lower_mark_eV": -5.3, "upper_mark_eV": -2.5}, "Se 4p": {"electrons_per_atom": 4.5, "centre_eV": -4.15, "lower_mark_eV": -6.8, "upper_mark_eV": -1.3}}, "states_at_the_fermi_level_per_eV_per_atom": 0.06, "mean_states_per_eV_per_atom_in_ranges_from_the_fermi_level": {"−1.5 to 0 eV": 0.57, "−0.3 to 0 eV": 0.081, "0 to 0.3 eV": 0.14, "0 to 1.5 eV": 0.46}, "shares_at_the_fermi_level_percent": {"Se 4p": 44, "Co 3d": 38, "Au 5d": 5, "the rest": 13}, "states_at_the_fermi_level_per_eV_per_atom_of_its_element": {"Co 3d": 0.09, "Au 5d": 0.012, "Se 4p": 0.053}}, "structure": {"cell": {"a": 3.537, "c": 14.554}, "sites": [["Co", "2a", 0, 0, 0], ["Au", "2c", "1/3", "2/3", 0.25], ["Se", "4f", "1/3", "2/3", 0.0829]], "relaxed_in": "r²SCAN", "starting_structure": "a calculated one from the Alexandria database"}, "ground_state": {"method": "r²SCAN", "program": "our DFT code", "energy_above_hull_meV_per_atom": 0, "magnetic_order": "none"}, "notes_on_the_results": {"notes": ["Within 1.5 eV of the Fermi level the density of states, per eV and atom and averaged over about 0.1 eV, is highest (1.82) at the lower end of that range. Within 1.5 eV of the Fermi level it is lowest (0.047) at −0.05 eV.", "The remaining notes are on the crystal's structure and ground state.", "The ground state's bands, in r²SCAN, touch or overlap only slightly, and that functional can close a real gap.", "Spin–orbit coupling takes the ground state's density of states at the Fermi level from 0.06 to 0.10 per eV per atom."]}, "run_times": {"this_property": ["Our DFT code, r²SCAN single point with density of states (8 atoms, 432 k-points, 2,205-point k-mesh for the density of states): 46 s on 4 vCPUs (Intel Xeon)."]}}